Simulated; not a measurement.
{"formula": "Rb2AlH5", "space_group": "P4/mmm", "property": "band gap", "method": {"name": "HSE06, without phonons or spin–orbit coupling, but for the values that name the coupling", "program": "dft", "known_error": "In our tests on 150 semiconductors to which it gave 1 to 4 eV, HSE06 missed the measured gap by 0.3 eV on average, and was up to about 1 eV too narrow in ionic ones."}, "notes": ["HSE06's band edges were sought on its k-mesh, at points where the ground state's bands lie at or near their edges, and where its own levels pointed to a narrower gap. So a place that symmetry doesn't fix is usually taken from those bands, and is only rough.", "Coordinates of k are in the reciprocal axes of the conventional cell."], "caution": "The crystal's structure or ground state is in some doubt; see the notes after the results.", "structure": {"cell": {"a": 6.105, "c": 3.723}, "sites": [["Rb", "2e", 0, 0.5, 0.5], ["Al", "1a", 0, 0, 0], ["H", "1b", 0, 0, 0.5], ["H", "4j", 0.2007, 0.2007, 0]], "relaxed_in": "r²SCAN", "starting_structure": "a calculated one, made by putting other elements into a structure from the Materials Project or the Crystallography Open Database and relaxing it with the learned potential PET-OMat"}, "values": {"band_gap_eV": 3.24, "gap_type": "indirect", "valence_top_at": "Z", "conduction_bottom_at": "near k = (0, 0, 0.19)", "least_direct_gap_eV": 3.69, "least_direct_gap_at": "near k = (0, 0, 0.25)", "band_gap_with_spin_orbit_eV": 3.24}, "ground_state": {"method": "r²SCAN", "program": "dft", "energy_above_hull_meV_per_atom": 0, "band_gap_eV": 2.68, "magnetic_order": "none"}, "notes_on_the_results": {"notes": ["Spin–orbit coupling doesn't change the gap in r²SCAN on this structure, and so is taken not to change HSE06's.", "The remaining notes are on the crystal's structure and ground state.", "Learned potentials relaxed some other structures of this formula and put them higher, and DFT didn't calculate them, so one may still be lower."]}, "run_times": {"this_property": ["HSE06 single point with band energies (8 atoms, 64 k-points, bands at 3 k-points): 4 s on 16 vCPUs (AMD EPYC).", "r²SCAN+SOC single point with band energies (8 atoms, 72 k-points, with a search for the band edges over many further k-points): 5 s on 16 vCPUs (AMD EPYC).", "Together these used 2.4 vCPU-minutes.", "Of these, the runs added for a study of the band edges with spin–orbit coupling (methods run: r²SCAN+SOC) used 80 vCPU-seconds.", "A calculation may also rest on runs that weren't added for it."]}}